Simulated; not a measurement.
{"formula": "TlH2PO3", "space_group": "Pna2_1", "property": "refractive index and optical absorption", "method": {"name": "r²SCAN by independent particles, moved to HSE06's gap, without excitons, local fields, phonons or spin–orbit coupling", "program": "dft", "known_error": "In our tests on 54 crystals with direct gaps over 1.2 eV, it missed the refractive index measured below the gap by 3% on average, while Abbe numbers were about a quarter too high, and absorption near the edge was often only half the measured."}, "notes": ["If p, d or f levels of Tl form a band edge, spin–orbit coupling mixes them, which can brighten a weak or forbidden transition, though not one that parity forbids, and can shrink the spread between polarisations.", "The onsets share the error of HSE06's gap. In our tests on 56 compounds of Tl, Pb or Bi, HSE06 without spin–orbit coupling missed the measured gap by 0.5 eV on average, and was usually too wide.", "The remaining notes are on the crystal's structure and ground state.", "The gap in r²SCAN is typically 20 to 30% too narrow, by our tests.", "With spin–orbit coupling a gap in r²SCAN is usually too narrow, so it needn't be nearer the real one than the gap without."], "caution": "Some of these results are doubtful; see the notes after them.", "structure": {"cell": {"a": 6.655, "b": 6.842, "c": 8.879}, "sites": [["Tl", "4a", 0.0079, 0.0556, 0], ["H", "4a", 0.0543, 0.3917, 0.3688], ["H", "4a", 0.2186, 0.6969, 0.2185], ["P", "4a", 0.0333, 0.5091, 0.747], ["O", "4a", 0.1334, 0.6535, 0.6438], ["O", "4a", 0.1491, 0.5885, 0.1606], ["O", "4a", 0.1671, 0.3507, 0.8133]], "relaxed_in": "r²SCAN", "starting_structure": "a calculated one from the Materials Cloud three-dimensional crystals database, as copied in the data set Massive Atomic Diversity"}, "values": {"refractive_index_at_long_wavelengths": 1.75, "electronic_permittivity": 3.07, "refractive_index_at_589_nm": 1.79, "refractive_index_at_589_nm_by_polarisation": {"along a": 1.78, "along b": 1.8, "along c": 1.78}, "birefringence_at_long_wavelengths": 0.018, "birefringence_at_589_nm": 0.02, "abbe_number": 33, "onset_of_direct_absorption_at_1_per_μm_eV": 5.43, "onset_above_band_gap_eV": 0.58, "onset_of_direct_absorption_at_10_per_μm_eV": 5.64, "direct_absorption_at_589_nm_per_μm": 0, "efficiency_of_an_ideal_solar_cell_0.5_μm_thick_by_direct_absorption_percent": 0.0}, "ground_state": {"method": "r²SCAN", "program": "dft", "energy_above_hull_meV_per_atom": 9, "magnetic_order": "none"}, "notes_on_the_results": {"notes": ["Every transition is moved up by 0.70 eV, which makes the least direct gap 4.85 eV, as in HSE06. That is also its band gap.", "The transition across r²SCAN's least direct gap, at Γ, is forbidden or nearly so: its Kane energy 2|p|²/m is under 0.01 eV. The first transition at that point whose mean Kane energy is 1 eV or more lies 0.78 eV higher.", "Direct absorption that is under 1 per μm, but can still matter in a thick piece, begins at the least direct gap of 4.85 eV.", "Some polarisation reaches 1 per μm at 5.41 eV, and at 5.50 eV all of them do, a spread of 0.10 eV. By axis, it is first reached at 5.47 eV along a, 5.50 eV along b and 5.41 eV along c.", "Up to 12 eV, the mean ε₂, smoothed, has peaks of 4.1 at 6.3 eV, 3.6 at 8.0 eV and 2.4 at 11.3 eV.", "Spin–orbit coupling, which is left out, narrows the least direct gap by 0.22 eV, and may move the onsets by as much."]}, "run_times": {"this_property": ["HSE06 single point with band energies (28 atoms, 3×3×3 k-mesh, bands at 7 k-points): 61 s on 16 vCPUs (AMD EPYC).", "r²SCAN single point with independent-particle optics, 2 runs (28 atoms, 48 k-points): 45 s (1 k-point for the optics, 49 empty bands) and 11 min (86 empty bands) on 4 vCPUs (AMD EPYC).", "Together these used 64 vCPU-minutes."]}}